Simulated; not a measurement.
{"formula": "LiClO4·H2O", "space_group": "C2/c", "property": "large polarons", "method": {"name": "r²SCAN, by Fröhlich's model and Feynman's solution of it, from the band masses, the Born charges and the vibrations at Γ", "program": "dft", "known_error": "In our tests on six simple semiconductors and halides, the electrons' coupling lay within 20% of the value that follows from measurements in five (listed by Devreese, arXiv:cond-mat/0004497) and was half of it in CuCl (whose measured phonon we took from memory), and holes, edges of d or f bands and compounds of Pb, Bi or Po weren't tested."}, "notes": ["Masses are in electron masses, at the polar phonons' energy from each band edge, and α is the Fröhlich coupling. The model leaves out short-range forces, which can trap a carrier whatever its α.", "Here k is in the reciprocal vectors of the cell that is given.", "The remaining notes are on the crystal's structure and ground state.", "The gap in r²SCAN is typically 20 to 30% too narrow, by our tests."], "values": {"electron_frohlich_coupling": 3.31, "electron_polaron_binding_meV": 230, "electron_polaron_mass_m_e": 1.4, "hole_frohlich_coupling": null, "hole_polaron_binding_meV": null, "hole_polaron_mass_m_e": null, "mean_longitudinal_polar_phonon_meV": 66}, "structure": {"cell": {"a": 14.248, "b": 5.31, "c": 10.289, "beta": 111.57}, "sites": [["Li", "4c", 0.25, 0.25, 0], ["Li", "4e", 0, 0.5706, 0.25], ["H", "8f", 0.0985, 0.451, 0.0169], ["H", "8f", 0.1409, 0.3575, 0.4392], ["Cl", "8f", 0.1297, 0.0497, 0.2086], ["O", "8f", 0.0668, 0.1689, 0.6566], ["O", "8f", 0.0696, 0.2766, 0.163], ["O", "8f", 0.1213, 0.4674, 0.9392], ["O", "8f", 0.1707, 0.0454, 0.3605], ["O", "8f", 0.2106, 0.0504, 0.1562]], "relaxed_in": "r²SCAN", "starting_structure": "a calculated one from the Materials Project"}, "ground_state": {"method": "r²SCAN", "program": "dft", "energy_above_hull_meV_per_atom": 34, "magnetic_order": "none"}, "notes_on_the_results": {"notes": ["ε∞ is 2.27 and ε₀ is 5.93, and 1/ε∞ − 1/ε₀, as a mean over directions, is 0.271. The longitudinal polar modes that screen most lie between 31 and 148 meV. One mean stands for them only roughly.", "Electrons, at Γ: the conductivity mass is 0.66, and α uses ⟨√m⟩² = 0.66. Summed over the polar modes, α is 3.31, and with a mean phonon of 66 meV the length √(ħ/2mω) is 9.3 Å. The polaron is bound by 230 meV, and its mass is 1.4.", "Holes, at a point near k = (0.67, 0, −0.33): their bands are flat in some direction, so they have no mass, and the model doesn't apply."]}, "run_times": {"this_property": ["r²SCAN DFPT Γ-point phonons, permittivity and Born charges with their ground state (36 atoms, 30 k-points): 24 min on 16 vCPUs (AMD EPYC).", "r²SCAN single point with band energies, 2 runs (36 atoms, 30 k-points): 32 s (bands at 105 k-points) and 40 s (bands at 197 k-points) on 16 vCPUs (AMD EPYC).", "r²SCAN single point with band energies (36 atoms, 30 k-points, bands at 1 k-point): 18 s on 4 vCPUs (Intel Xeon).", "Together these used 6.6 vCPU-hours."]}}